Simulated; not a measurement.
{"formula": "Nd2Zn5Sn", "space_group": "Cmcm", "property": "orbital make-up of the electronic states", "method": {"name": "r²SCAN, with Löwdin's projections of the states", "program": "our DFT code", "known_error": "In our tests on 61 crystals, our DFT code and VASP agreed within 0.05 eV on a centre and 1 point on a share nine times in ten, but another choice of orbitals often changes a share by 10 to 60% of itself, and typically moves a centre by 0.1 eV, or by 0.3 for an early metal's d and 0.7 for a metal's p."}, "notes": ["Our DFT code projects the states on free atoms' orbitals, made orthogonal by Löwdin's method, and our own script averages over energy, so counts and shares are approximate.", "A shell's centre is the mean energy of the middle 80% of its filled states, over all its element's atoms, and its marks are the means around their 10% and 90% points. Its count includes its share of the bonds, so a formally empty shell has one too.", "In our tests against measurement (in arXiv:1505.05245 and arXiv:2007.11150), r²SCAN put the d states of Zn and Cd 1.6 to 3.2 eV too high.", "Energies are from the Fermi level, and states are counted down to −17 eV. A shell may have gaps between its marks, so its centre is a mean and needn't be a level. Weight in a distant band can pull a mark far out, and the centre too.", "Densities of states are of both spins, and are converged to about 5%, except beside narrow peaks and in dips. Those at the Fermi level are averaged over about 0.1 eV, so beside a steep edge they take in its tail.", "The rest of the states lies in shells that aren't named, such as most elements' outer s, or in no orbital, as between the atoms. Most metals' empty p shells aren't projected on, so their neighbours' counts and shares take in part of that weight.", "The d shell of Nd is wide enough to take in part of the neighbours' states, so its weight in the filled states and at the Fermi level can be too high.", "These states are calculated without spin–orbit coupling, which would split Sn 5p.", "The remaining notes are on the crystal's structure and ground state.", "Nd is calculated as trivalent, with its 4f electrons held in the core, so their moment and levels are left out. Its PAW file is pslibrary's, regenerated with an added f projector that was set by agreement with VASP.", "The ground state's values with spin–orbit coupling are our DFT code's without it, plus the changes that VASP finds in r²SCAN, since our DFT code can't add it with our PAW files that hold 4f electrons in the core."], "values": {"filled_shells": {"Nd 5d": {"electrons_per_atom": 2.7, "centre_eV": -1.98, "lower_mark_eV": -6.2, "upper_mark_eV": -0.3}, "Zn 3d": {"electrons_per_atom": 10.0, "centre_eV": -7.35, "lower_mark_eV": -7.9, "upper_mark_eV": -6.9}, "Sn 5s": {"electrons_per_atom": 1.5, "centre_eV": -7.59, "lower_mark_eV": -8.8, "upper_mark_eV": -4.0}, "Sn 5p": {"electrons_per_atom": 3.5, "centre_eV": -2.21, "lower_mark_eV": -5.0, "upper_mark_eV": -0.7}}, "states_at_the_fermi_level_per_eV_per_atom": 0.4, "mean_states_per_eV_per_atom_in_ranges_from_the_fermi_level": {"−1.5 to 0 eV": 0.53, "−0.3 to 0 eV": 0.41, "0 to 0.3 eV": 0.34, "0 to 1.5 eV": 0.31}, "shares_at_the_fermi_level_percent": {"Nd 5d": 55, "Sn 5p": 6, "Zn 3d": 1, "the rest": 37}, "states_at_the_fermi_level_per_eV_per_atom_of_its_element": {"Nd 5d": 0.89, "Zn 3d": 0.008, "Sn 5s": 0.008, "Sn 5p": 0.2}}, "structure": {"cell": {"a": 4.43, "b": 16.484, "c": 9.015}, "sites": [["Nd", "4a", 0, 0, 0], ["Nd", "4c", 0, 0.2053, 0.25], ["Zn", "4c", 0, 0.3943, 0.25], ["Zn", "8f", 0, 0.1855, 0.6092], ["Zn", "8f", 0, 0.3433, 0.5154], ["Sn", "4c", 0, 0.5549, 0.25]], "relaxed_in": "r²SCAN", "starting_structure": "a measured one from the Crystallography Open Database"}, "ground_state": {"method": "r²SCAN", "program": "our DFT code", "energy_above_hull_meV_per_atom": 0, "magnetic_order_without_4f_moments": "none"}, "notes_on_the_results": {"notes": ["Within 1.5 eV of the Fermi level the density of states, per eV and atom and averaged over about 0.1 eV, is highest (0.72) at −0.80 eV. It stays above half of that from −2.08 to +0.08 eV, which reaches beyond those 1.5 eV. Within 1.5 eV of the Fermi level it is lowest (0.21) at +0.70 eV."]}, "run_times": {"this_property": ["Our DFT code, r²SCAN single point with density of states (16 atoms, 256 k-points, 1,800-point k-mesh for the density of states): 94 s on 16 vCPUs (AMD EPYC)."]}}